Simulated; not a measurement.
{"formula": "MgPt7Ge2Bi2", "space_group": "I4/mmm", "property": "Bader charges", "method": {"name": "r²SCAN, with Bader's analysis of the density", "program": "our DFT code", "known_error": "In our tests on over 100 crystals, our DFT code's and VASP's mean charges of an element differed by 0.01 e in the median, and by about 0.3 e at most, in perchlorates, where our DFT code's match a calculation with all the electrons."}, "notes": ["Sites are numbered by element in the order of the structure's list, and are given only where an element's atoms differ by 0.05 e or more.", "A Bader charge is not an oxidation state: in a salt it's usually smaller, and in an alloy it also counts how the atoms share the space.", "Our own script averages the atoms' charges, and gives any maximum of the density on a bond between two like atoms of a non-metal or metalloid to those atoms.", "Electrons between the atoms, as in an electride, count as an atom's unless the density has a maximum there.", "The values leave out spin–orbit coupling."], "values": {"mean_charges_e": {"Mg": 1.67, "Pt": -0.64, "Ge": 0.7, "Bi": 0.71}, "charges_of_unlike_sites_e": {"Pt1": -0.65, "Pt2": -0.82, "Pt3": -0.55}, "mean_basin_volumes_Å3": {"Mg": 5.0, "Pt": 21.4, "Ge": 16.5, "Bi": 24.0}}, "structure": {"cell": {"a": 3.949, "c": 30.295}, "sites": [["Mg", "2a", 0, 0, 0], ["Pt", "2b", 0, 0, 0.5], ["Pt", "4e", 0, 0, 0.304], ["Pt", "8g", 0, 0.5, 0.0666], ["Ge", "4e", 0, 0, 0.384], ["Bi", "4e", 0, 0, 0.2104]], "relaxed_in": "r²SCAN", "starting_structure": "a calculated one from the Alexandria database"}, "ground_state": {"method": "r²SCAN", "program": "our DFT code", "energy_above_hull_meV_per_atom": 69, "magnetic_order": "none"}, "run_times": {"this_property": ["Our DFT code, r²SCAN single point with Bader charges (12 atoms, 400 k-points): 40 s on 4 vCPUs (Intel Xeon)."]}}